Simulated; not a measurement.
{"formula": "IrCl4F6", "space_group": "P2_1/c", "property": "relaxed structure and formation energy", "method": {"name": "r²SCAN+rVV10", "program": "our DFT code", "known_error": "On crystals of molecules or chains in our tests, it missed measured formation enthalpies by 0.07 eV per atom and volumes by 3% on average; but in 131 F-rich crystals, r²SCAN+rVV10, mostly without a U, made every volume smaller than the measured one, by 6% on average. Its competing phases and elements may have used any of our builds. Put on one zero, their energies agreed within 0.13 meV per atom in nine of ten, but about one magnetic run in fifty ended in another state."}, "notes": ["A learned potential took the relaxation's first steps, and DFT finished it. No distortion of lower symmetry was looked for, except any that an order of spins or orbitals brings, so the crystal may be unstable against one.", "The values with spin–orbit coupling rest on a further run, with no atom moved and the spins started along c. All the others leave it out. In our tests on six compounds, our DFT code and VASP differed by 0.01 eV per atom on average in the coupling's effect on the formation energy.", "The hull is built from a list of measured and predicted phases of these elements, in the same method. Most of those were relaxed by a learned potential and then loosely by DFT, which in a few left the potential's cell as it was.", "In our tests the cohesive energies of 22 transition metals missed by 0.4 eV per atom on average, and a compound carries its elements' errors in proportion.", "The cohesive energy is relative to free atoms, and not to free molecules.", "A label such as Cl1 counts that element's sites, in the structure's order.", "The formation energy is relative to fcc Ir, Cl₂ molecules and F₂ molecules.", "Our list of phases has no other structure of this formula, so none was compared.", "Without a U, r²SCAN+rVV10 can turn an insulating oxide or halide with moments into a metal.", "The magnetic orders were compared without spin–orbit coupling, which is strong on Ir, and can change which is lowest.", "r²SCAN+rVV10 can give a metal moments that are too large, or that the real one lacks, and can choose the wrong order."], "caution": "Some of these results are doubtful; see the notes after them.", "structure": {"cell": {"a": 4.992, "b": 11.003, "c": 7.298, "beta": 95.97}, "sites": [["Ir", "2a", 0, 0, 0], ["Cl", "4e", 0.2052, 0.1447, 0.5361], ["Cl", "4e", 0.4774, 0.6518, 0.1048], ["F", "4e", 0.1113, 0.628, 0.3594], ["F", "4e", 0.1704, 0.573, 0.7108], ["F", "4e", 0.3101, 0.0864, 0.9664]], "relaxed_in": "r²SCAN+rVV10", "before_relaxation": {"source": "a calculated one from the Materials Project", "space_group": "P2_1/c", "cell": {"a": 5.2, "b": 11.039, "c": 7.343, "beta": 93.83}, "sites": [["Ir", "2a", 0, 0, 0], ["Cl", "4e", 0.2254, 0.1459, 0.5293], ["Cl", "4e", 0.4693, 0.6518, 0.1141], ["F", "4e", 0.1044, 0.6331, 0.3636], ["F", "4e", 0.1517, 0.5704, 0.7132], ["F", "4e", 0.3064, 0.0818, 0.96]]}}, "values": {"formation_energy_eV_per_atom": -1.119, "energy_above_hull_meV_per_atom": 3, "cohesive_energy_eV_per_atom": 2.77, "band_gap_eV": 0.0, "states_at_fermi_level_per_eV_per_atom": 0.3, "unenhanced_sommerfeld_coefficient_mJ_per_K2_per_mol_of_atoms": 0.72, "density_g_per_cm3": 3.73, "volume_Å3_per_atom": 18.12, "magnetic_order": "ferromagnetic", "kind_of_order_is_decided_in_this_method": false, "net_moment_μB_per_formula_unit": 3.0, "formation_energy_with_spin_orbit_eV_per_atom": -1.131, "band_gap_with_spin_orbit_eV": 0.0, "states_at_fermi_level_with_spin_orbit_per_eV_per_atom": 0.53, "dimensions_of_bonding": 0, "is_polar": false, "nearest_neighbours_Å": {"Ir–F": 1.85, "Cl–Cl": 1.98}, "neighbours": {"Ir": "6 F (2 at 1.85 and 4 at 1.86 Å) [IrF₆ octahedron]", "Cl1": "1 Cl at 1.98 Å", "Cl2": "1 Cl at 1.98 Å", "F1": "1 Ir at 1.86 Å", "F2": "1 Ir at 1.86 Å", "F3": "1 Ir at 1.85 Å"}, "lowest_mixture_of_other_formulas": [{"formula": "IrF6", "space_group": "Pnma", "share_of_atoms": 0.636, "formation_energy_eV_per_atom": -1.646, "structure_is_from": "the Materials Project"}, {"formula": "Cl2", "space_group": "Cmce", "share_of_atoms": 0.364, "formation_energy_eV_per_atom": -0.207, "structure_is_from": "the Materials Project"}], "energy_above_that_mixture_meV_per_atom": 3}, "notes_on_the_results": {"notes": ["The states at the Fermi level are averaged over about 0.1 eV. Its bands overlap so little that this average may be what gives it most of them, so they and the Sommerfeld coefficient are only rough.", "The strongest bonds, judged by their lengths, form separate IrF₆ and Cl₂ groups, and the shortest contact between those is F–F at 2.69 Å. That joins two of one kind of part, and not parts of different kinds.", "The magnetic order is undecided, since the lowest states are too close to rank with confidence.", "Any gap is under 0.05 eV, as the valence and conduction bands touch or nearly do. They are at most 0.02 eV apart. The crystal's molecules are separate and have unpaired electrons, so the run could miss a gap that needs those to stay on their own molecules, or the molecules to distort or pair up.", "Spin–orbit coupling's change in the states at the Fermi level is so large that it may come from a sharp peak in the density of states, and is then unreliable."]}, "run_times": {"relaxation_and_ground_state": ["The learned potential PET-MAD, first guess at the structure, which DFT may not use (22 atoms): 16 s on 4 vCPUs (AMD EPYC).", "Our DFT code, r²SCAN+rVV10 single point, 13 runs: from 7 s (22 atoms, 84 k-points, light settings) to 38 s (44 atoms, 40 k-points, spin-polarised, light settings) on 16 vCPUs (AMD EPYC), summing to 4.6 min.", "Our DFT code, r²SCAN+rVV10 relaxation, 6 runs (spin-polarised): from 23 s (22 atoms, 108 k-points, 2 steps) to 2.2 min (44 atoms, 144 k-points, 3 steps) on 16 vCPUs (AMD EPYC), summing to 6.2 min.", "Our DFT code, r²SCAN+rVV10 single point with band energies, 3 runs (22 atoms, 288 k-points, spin-polarised): from 44 s (bands at 10 k-points) to 56 s (bands at 196 k-points) on 16 vCPUs (AMD EPYC), summing to 2.5 min.", "Our DFT code, r²SCAN+rVV10 single point with density of states (22 atoms, 48 k-points, 384-point k-mesh for the density of states, spin-polarised): 62 s on 16 vCPUs (AMD EPYC).", "Our DFT code, r²SCAN+rVV10+SOC single point with density of states (22 atoms, 48 k-points, 384-point k-mesh for the density of states): 2.0 min on 16 vCPUs (AMD EPYC).", "Together these used 4.4 vCPU-hours."]}}